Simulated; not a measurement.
{"material": "YCu₅ on GaAs(001)", "family": "metallic compounds on III–V and II–VI semiconductors", "design": {"semiconductor": "GaAs", "face": "(001)", "contact": "YCu5"}, "name": "YCu₅ on GaAs(001)", "semiconductor": "GaAs", "semiconductor_face": "(001)", "contact": "YCu5", "contact_structure": "relaxed from COD 2106139", "contact_space_group": "P6/mmm", "spin": "none, so any magnetic order is left out", "terminating_element": null, "segregated_element": null, "method": "Periodic cells of alternating semiconductor and contact, each with two interfaces and its own orientation of the contact, which takes the strain. The learned potential PET-MAD chose each cell's endings and arrangement. Our DFT code then relaxed all but the semiconductor's middle in r²SCAN (PAW, 480 eV). A barrier joins r²SCAN's Fermi level to the bulk's HSE06 band edges through the electrostatic potential in that middle, with spin–orbit coupling in the valence edge. It and the interface energy are means of the cell's two interfaces. The interface energy is against the bulk semiconductor and the strained contact, whose strain energy is the learned potential's, at the chemical potentials given, which are in the middle of any range that is left free, and against the pure element for any added atoms. That with no reservoir has each cell at the potentials that favour it least, of those that the two crystals allow. A relaxation has settled once its forces are under 0.12 eV/Å and the next step promises under 0.03 eV, or once they are under 0.35 eV/Å and two steps have gained under 0.03 eV.", "check_against_measurements": {"summary": "This method failed its comparison with measurements on such contacts. Against 47 published barriers of cleanly laid contacts on III–V crystals, nearly all pure metals and two on an antimony-covered face, it was 0.30 eV off (root mean square), and 0.19 eV too low on average. The difference between two contacts on one crystal was 0.22 eV off, which is worse than the 0.17 eV of predicting none, though the difference between two semiconductors under one metal did beat that. These compounds, the ordered alloys and interface energies are unchecked. So these values are this method's, and aren't known to be a real contact's.", "properties": {}}, "notes": ["arsenic's chemical potential is against its layers as r²SCAN relaxed them, which lie much further apart than in grey arsenic", "every interface is clean and at 0 K; the search lets the outer 3 to 4 Å of each crystal mix, which for a reactive metal can take up most or all of the contact, as that may be only 11 Å thick", "the search is short and can miss the lowest arrangement, and the barriers have no image lowering or band bending", "the k-mesh is shifted to leave out the zone's centre, so states at a band's very edge aren't sampled; a negative barrier means that the Fermi level lies in the band, and its size is rough", "VASP supplied the band edges' small steps from the k-mesh to the true extrema, and the spin–orbit shift"], "caution": "Some of these results are doubtful; see the notes after them.", "electron_barrier_eV": 0.44, "hole_barrier_eV": 0.78, "hse06_band_gap_eV": 1.23, "interface_energy_J_per_m2": 0.19, "interface_energy_with_no_reservoir_J_per_m2": 0.7, "values_are": "means over the cells", "cells_without_a_result": 0, "barrier_standard_error_eV": 0.1, "barrier_standard_error_is": "from the 0.14 eV by which such a contact's cells usually scatter", "chemical_potentials_against_the_elements_eV": {"Ga": -0.45, "As": -0.45, "Y": -0.6, "Cu": -0.12}, "cells": [{"contact_face": "(11-21)", "contact_strains_percent": [3.6, -5.6], "area_angstrom2": 80.4, "formula": "As45Cu55Ga40Y16", "electron_barrier_eV": 0.4, "hole_barrier_eV": 0.82, "interface_energy_J_per_m2": 0.21, "k_mesh": [4, 4, 1], "largest_force_eV_per_angstrom": 0.085, "relaxation_settled": true, "thickest_mixed_layer_angstrom": 3.0, "contact_atoms": 71, "contact_atoms_over_3.6_angstrom_from_the_semiconductors": 36, "structure_from_the_learned_potential": {"lattice_angstrom": [[4.01, 8.019, 0.0], [-8.019, 4.01, 0.0], [3.764, -0.642, 37.48]], "species": ["Y", "Cu", "Cu", "Cu", "Cu", "Cu", "Y", "Cu", "Cu", "Cu", "Cu", "Cu", "Cu", "Cu", "Cu", "Y", "Cu", "Cu", "Y", "Cu", "Cu", "Cu", "As", "Cu", "As", "Y", "As", "As", "As", "Y", "Ga", "Ga", "Ga", "Ga", "Ga", "As", "As", "As", "As", "As", "Ga", "Ga", "Ga", "Ga", "Ga", "As", "As", "As", "As", "As", "Ga", "Ga", "Ga", "Ga", "Ga", "As", "As", "As", "As", "As", "Ga", "Ga", "Ga", "Ga", "Ga", "As", "As", "As", "As", "As", "Ga", "Ga", "Ga", "Ga", "Ga", "As", "As", "As", "As", "As", "Ga", "Ga", "Ga", "Ga", "Ga", "As", "As", "As", "As", "As", "Ga", "Ga", "Ga", "Ga", "Ga", "As", "As", "As", "As", "As", "Ga", "Ga", "Ga", "Ga", "Ga", "Y", "As", "Y", "Y", "As", "Cu", "As", "Y", "Cu", "Cu", "As", "Cu", "As", "Cu", "Cu", "Cu", "Cu", "Y", "Cu", "Cu", "Cu", "Cu", "Y", "Cu", "Cu", "Cu", "Cu", "Y", "Y", "Cu", "Cu", "Cu", "Cu", "Cu", "Cu", "Cu", "Cu", "Cu", "Cu", "Y", "Y", "Cu", "Cu", "Cu", "Cu", "Cu", "Cu", "Cu", "Cu", "Cu", "Cu"], "cartesian_positions_angstrom": [[-0.817, 1.911, -16.052], [0.09, 8.85, -16.081], [-4.192, 5.235, -15.965], [1.867, 7.218, -15.962], [0.5, 4.587, -15.936], [-5.837, 6.932, -15.943], [-2.871, 7.93, -15.958], [-3.804, 10.893, -15.947], [-1.428, 10.623, -15.878], [-1.839, 4.941, -15.85], [-0.262, 6.686, -14.928], [-6.279, 4.61, -14.848], [1.301, 8.665, -14.112], [0.896, 2.672, -13.898], [-4.721, 6.438, -13.84], [2.204, 5.329, -13.762], [3.525, 7.997, -13.884], [-2.755, 10.331, -13.767], [-3.583, 3.607, -13.677], [-1.085, 8.634, -13.77], [-0.668, 4.491, -13.678], [-2.28, 6.314, -13.654], [-1.179, 2.181, -12.801], [-3.39, 8.232, -12.652], [-0.946, 10.091, -11.852], [-6.635, 4.565, -11.804], [-0.053, 5.748, -11.596], [-4.121, 6.072, -11.532], [-4.349, 10.266, -11.449], [1.192, 8.303, -11.376], [-2.046, 5.955, -10.142], [-0.758, 2.156, -10.052], [-2.341, 9.967, -9.89], [1.817, 5.811, -9.847], [-6.152, 6.264, -9.692], [-1.922, 3.956, -8.701], [-2.029, 7.94, -8.59], [1.976, 8.05, -8.615], [-6.024, 4.011, -8.545], [-5.964, 8.085, -8.23], [-3.937, 3.922, -7.196], [-0.007, 8.057, -7.136], [3.989, 8.018, -7.116], [-0.092, 4.056, -7.035], [-3.879, 7.996, -6.982], [-4.009, 2.001, -5.693], [-3.988, 5.932, -5.707], [-3.994, 10.039, -5.665], [-0.02, 2.005, -5.688], [-0.013, 6.066, -5.677], [2.005, 6.015, -4.253], [-2.005, 2.005, -4.253], [-2.005, 6.015, -4.253], [-2.005, 10.024, -4.253], [-6.015, 6.015, -4.253], [2.005, 8.019, -2.835], [-2.005, 4.01, -2.835], [-2.005, 8.019, -2.835], [-6.015, 4.01, -2.835], [2.005, 4.01, -2.835], [-4.01, 8.019, -1.418], [4.01, 8.019, -1.418], [0.0, 4.01, -1.418], [0.0, 8.019, -1.418], [-4.01, 4.01, -1.418], [-4.01, 10.024, 0.0], [0.0, 2.005, 0.0], [0.0, 6.015, 0.0], [-4.01, 2.005, 0.0], [-4.01, 6.015, 0.0], [-2.005, 6.015, 1.418], [-2.005, 10.024, 1.418], [-6.015, 6.015, 1.418], [2.005, 6.015, 1.418], [-2.005, 2.005, 1.418], [-2.005, 8.019, 2.835], [-6.015, 4.01, 2.835], [2.005, 4.01, 2.835], [2.005, 8.019, 2.835], [-2.005, 4.01, 2.835], [0.0, 4.01, 4.253], [0.0, 8.019, 4.253], [-4.01, 4.01, 4.253], [-4.01, 8.019, 4.253], [0.0, 0.0, 4.253], [-0.002, 6.024, 5.687], [-4.027, 2.018, 5.7], [-4.085, 6.008, 5.668], [-3.936, 10.02, 5.659], [0.035, 1.993, 5.709], [2.087, 5.985, 7.008], [-1.992, 2.017, 7.052], [-2.089, 6.054, 7.011], [-1.993, 10.037, 7.175], [-6.016, 5.954, 7.21], [1.976, 7.965, 8.455], [-1.902, 4.091, 8.433], [-2.186, 7.989, 8.539], [-5.979, 8.088, 8.607], [-6.114, 3.945, 8.779], [-0.139, 7.428, 9.657], [-3.87, 3.713, 9.762], [-1.081, 1.524, 10.169], [-0.032, 4.689, 10.029], [-4.005, 8.414, 10.211], [-6.278, 6.165, 10.8], [0.47, 9.549, 11.084], [2.122, 6.488, 11.265], [-2.357, 10.417, 11.713], [-3.983, 4.844, 12.038], [-4.402, 7.522, 12.477], [-0.135, 0.612, 12.541], [-1.36, 3.442, 12.554], [-2.363, 6.424, 12.833], [1.422, 4.27, 12.896], [-0.09, 6.104, 13.127], [-4.056, 2.543, 13.176], [-4.212, 9.684, 13.749], [-0.785, 8.259, 13.976], [-6.937, 6.169, 14.002], [-3.067, 7.762, 14.827], [-1.836, 10.215, 14.864], [-4.394, 4.941, 14.939], [-7.41, 3.974, 15.036], [-1.102, 1.676, 14.973], [0.194, 4.271, 15.046], [-5.451, 7.806, 15.066], [1.661, 7.009, 15.174], [-1.459, 6.022, 15.188], [-3.475, 1.873, 15.292], [-1.878, 3.647, 16.118], [-3.841, 9.668, 16.251], [-1.298, 8.373, 17.171], [0.764, 2.364, 17.095], [2.041, 5.002, 17.24], [-3.916, 3.104, 17.32], [3.452, 7.752, 17.278], [-2.647, 5.655, 17.254], [-0.284, 5.35, 17.255], [-6.244, 3.364, 17.138], [-2.248, 1.38, 17.255], [-4.25, 7.378, 17.193], [1.284, 7.103, 18.303], [-4.764, 5.129, 18.306], [-4.168, 9.82, 19.345], [-2.145, 3.8, 19.389], [-0.858, 6.499, 19.363], [-6.892, 4.508, 19.305], [0.459, 9.168, 19.353], [-5.541, 7.195, 19.363], [-3.198, 6.814, 19.388], [-1.208, 0.858, 19.373], [-5.202, 2.839, 19.387], [0.842, 4.852, 19.427], [-1.642, 8.551, 20.424], [0.404, 2.54, 20.483]]}, "structure_relaxed_in_r2scan": {"lattice_angstrom": [[4.01, 8.019, 0.0], [-8.019, 4.01, 0.0], [3.775, -0.653, 37.474]], "species": ["Y", "Cu", "Cu", "Cu", "Cu", "Cu", "Y", "Cu", "Cu", "Cu", "Cu", "Cu", "Cu", "Cu", "Cu", "Y", "Cu", "Cu", "Y", "Cu", "Cu", "Cu", "As", "Cu", "As", "Y", "As", "As", "As", "Y", "Ga", "Ga", "Ga", "Ga", "Ga", "As", "As", "As", "As", "As", "Ga", "Ga", "Ga", "Ga", "Ga", "As", "As", "As", "As", "As", "Ga", "Ga", "Ga", "Ga", "Ga", "As", "As", "As", "As", "As", "Ga", "Ga", "Ga", "Ga", "Ga", "As", "As", "As", "As", "As", "Ga", "Ga", "Ga", "Ga", "Ga", "As", "As", "As", "As", "As", "Ga", "Ga", "Ga", "Ga", "Ga", "As", "As", "As", "As", "As", "Ga", "Ga", "Ga", "Ga", "Ga", "As", "As", "As", "As", "As", "Ga", "Ga", "Ga", "Ga", "Ga", "Y", "As", "Y", "Y", "As", "Cu", "As", "Y", "Cu", "Cu", "As", "Cu", "As", "Cu", "Cu", "Cu", "Cu", "Y", "Cu", "Cu", "Cu", "Cu", "Y", "Cu", "Cu", "Cu", "Cu", "Y", "Y", "Cu", "Cu", "Cu", "Cu", "Cu", "Cu", "Cu", "Cu", "Cu", "Cu", "Y", "Y", "Cu", "Cu", "Cu", "Cu", "Cu", "Cu", "Cu", "Cu", "Cu", "Cu"], "cartesian_positions_angstrom": [[-0.803, 1.897, -16.084], [0.11, 8.879, -16.069], [-4.187, 5.246, -15.96], [1.869, 7.218, -15.948], [0.503, 4.6, -15.938], [-5.841, 6.926, -15.94], [-2.83, 7.924, -15.978], [-3.794, 10.908, -15.946], [-1.431, 10.633, -15.918], [-1.826, 4.986, -15.854], [-0.252, 6.708, -14.935], [-6.287, 4.594, -14.859], [1.282, 8.67, -14.085], [0.894, 2.69, -13.915], [-4.745, 6.383, -13.81], [2.248, 5.328, -13.792], [3.505, 8.013, -13.887], [-2.752, 10.322, -13.768], [-3.58, 3.565, -13.723], [-1.11, 8.594, -13.692], [-0.661, 4.528, -13.667], [-2.328, 6.31, -13.723], [-1.16, 2.21, -12.83], [-3.392, 8.224, -12.625], [-0.914, 10.128, -11.808], [-6.66, 4.599, -11.833], [-0.021, 5.78, -11.56], [-4.112, 6.114, -11.51], [-4.356, 10.265, -11.413], [1.211, 8.33, -11.336], [-2.035, 5.946, -10.137], [-0.719, 2.157, -10.098], [-2.366, 9.978, -9.886], [1.805, 5.829, -9.808], [-6.099, 6.28, -9.72], [-1.913, 3.941, -8.679], [-2.037, 7.94, -8.578], [1.964, 8.056, -8.562], [-6.032, 4.019, -8.54], [-5.968, 8.085, -8.211], [-3.948, 3.913, -7.207], [-0.015, 8.043, -7.133], [3.987, 8.014, -7.118], [-0.09, 4.054, -7.028], [-3.886, 7.993, -6.98], [-4.012, 1.995, -5.678], [-3.99, 5.927, -5.694], [-3.994, 10.042, -5.652], [-0.019, 2.001, -5.673], [-0.017, 6.06, -5.655], [2.005, 6.015, -4.253], [-2.005, 2.005, -4.253], [-2.005, 6.015, -4.253], [-2.005, 10.024, -4.253], [-6.015, 6.015, -4.253], [2.005, 8.019, -2.835], [-2.005, 4.01, -2.835], [-2.005, 8.019, -2.835], [-6.015, 4.01, -2.835], [2.005, 4.01, -2.835], [-4.01, 8.019, -1.418], [4.01, 8.019, -1.418], [0.0, 4.01, -1.418], [0.0, 8.019, -1.418], [-4.01, 4.01, -1.418], [-4.01, 10.024, 0.0], [0.0, 2.005, 0.0], [0.0, 6.015, 0.0], [-4.01, 2.005, 0.0], [-4.01, 6.015, 0.0], [-2.005, 6.015, 1.418], [-2.005, 10.024, 1.418], [-6.015, 6.015, 1.418], [2.005, 6.015, 1.418], [-2.005, 2.005, 1.418], [-2.005, 8.019, 2.835], [-6.015, 4.01, 2.835], [2.005, 4.01, 2.835], [2.005, 8.019, 2.835], [-2.005, 4.01, 2.835], [0.0, 4.01, 4.253], [0.0, 8.019, 4.253], [-4.01, 4.01, 4.253], [-4.01, 8.019, 4.253], [0.0, 0.0, 4.253], [-0.009, 6.024, 5.666], [-4.041, 2.014, 5.683], [-4.096, 6.014, 5.648], [-3.94, 10.018, 5.654], [0.036, 1.994, 5.695], [2.074, 5.989, 7.004], [-2.005, 2.011, 7.037], [-2.098, 6.078, 6.995], [-1.999, 10.014, 7.193], [-6.02, 5.97, 7.218], [1.962, 7.962, 8.431], [-1.908, 4.102, 8.368], [-2.209, 7.974, 8.551], [-5.987, 8.099, 8.591], [-6.122, 3.953, 8.759], [-0.152, 7.391, 9.652], [-3.858, 3.709, 9.733], [-1.06, 1.561, 10.131], [-0.073, 4.591, 10.005], [-4.029, 8.425, 10.262], [-6.296, 6.167, 10.764], [0.47, 9.556, 11.048], [2.164, 6.575, 11.255], [-2.348, 10.514, 11.74], [-3.979, 4.826, 12.035], [-4.435, 7.378, 12.541], [-0.158, 0.657, 12.562], [-1.331, 3.442, 12.585], [-2.342, 6.363, 12.858], [1.458, 4.3, 12.887], [-0.064, 6.108, 13.083], [-4.035, 2.498, 13.158], [-4.184, 9.609, 13.715], [-0.77, 8.236, 14.007], [-6.908, 6.175, 13.99], [-3.058, 7.73, 14.841], [-1.822, 10.214, 14.851], [-4.378, 4.906, 14.969], [-7.387, 3.992, 15.028], [-1.081, 1.701, 14.997], [0.206, 4.255, 15.059], [-5.44, 7.787, 15.085], [1.691, 7.023, 15.159], [-1.412, 6.042, 15.185], [-3.479, 1.872, 15.299], [-1.874, 3.653, 16.136], [-3.826, 9.69, 16.232], [-1.296, 8.382, 17.198], [0.789, 2.371, 17.123], [2.045, 5.018, 17.213], [-3.92, 3.108, 17.327], [3.447, 7.771, 17.253], [-2.636, 5.674, 17.23], [-0.275, 5.343, 17.255], [-6.242, 3.355, 17.145], [-2.24, 1.397, 17.25], [-4.233, 7.4, 17.192], [1.282, 7.101, 18.276], [-4.748, 5.152, 18.306], [-4.153, 9.835, 19.32], [-2.126, 3.809, 19.362], [-0.843, 6.502, 19.368], [-6.879, 4.515, 19.286], [0.462, 9.166, 19.346], [-5.516, 7.212, 19.379], [-3.17, 6.832, 19.374], [-1.206, 0.832, 19.366], [-5.182, 2.854, 19.397], [0.848, 4.846, 19.417], [-1.617, 8.546, 20.442], [0.427, 2.539, 20.469]]}}, {"contact_face": "(10-10)", "contact_strains_percent": [-1.2, -5.8], "area_angstrom2": 112.5, "formula": "As64Cu95Ga56Y25", "electron_barrier_eV": 0.48, "hole_barrier_eV": 0.74, "interface_energy_J_per_m2": 0.16, "k_mesh": [4, 2, 1], "largest_force_eV_per_angstrom": 0.041, "relaxation_settled": true, "thickest_mixed_layer_angstrom": 3.3, "contact_atoms": 120, "contact_atoms_over_3.6_angstrom_from_the_semiconductors": 71, "structure_from_the_learned_potential": {"lattice_angstrom": [[4.01, 8.019, 0.0], [-12.029, 4.01, 0.0], [3.899, -0.136, 40.082]], "species": ["Cu", "Cu", "Cu", "Cu", "Cu", "Cu", "Cu", "Cu", "Cu", "Cu", "Cu", "Cu", "Cu", "Cu", "Cu", "Cu", "Cu", "Cu", "Cu", "Cu", "Cu", "Cu", "Cu", "Cu", "As", "Cu", "Cu", "Cu", "As", "Y", "Cu", "Y", "Y", "Y", "Y", "As", "Cu", "As", "Y", "As", "As", "As", "Ga", "Ga", "Ga", "Ga", "Ga", "Ga", "Ga", "As", "As", "As", "As", "As", "As", "As", "Ga", "Ga", "Ga", "Ga", "Ga", "Ga", "Ga", "As", "As", "As", "As", "As", "As", "As", "Ga", "Ga", "Ga", "Ga", "Ga", "Ga", "Ga", "As", "As", "As", "As", "As", "As", "As", "Ga", "Ga", "Ga", "Ga", "Ga", "Ga", "Ga", "As", "As", "As", "As", "As", "As", "As", "Ga", "Ga", "Ga", "Ga", "Ga", "Ga", "Ga", "As", "As", "As", "As", "As", "As", "As", "Ga", "Ga", "Ga", "Ga", "Ga", "Ga", "Ga", "As", "As", "As", "As", "As", "As", "As", "Ga", "Ga", "Ga", "Ga", "Ga", "Ga", "Ga", "Ga", "As", "As", "As", "As", "As", "As", "As", "Ga", "Ga", "Ga", "Ga", "Ga", "Ga", "Y", "As", "As", "As", "Cu", "Cu", "As", "Cu", "As", "Y", "As", "Y", "Cu", "Y", "Y", "Y", "Cu", "Cu", "As", "Y", "Cu", "As", "Cu", "Cu", "Cu", "Cu", "Cu", "Cu", "Cu", "Cu", "Cu", "Cu", "Cu", "Cu", "Cu", "Cu", "Cu", "Cu", "Cu", "Cu", "Cu", "Cu", "Cu", "Cu", "Cu", "Y", "Y", "Y", "Y", "Y", "Y", "Cu", "Cu", "Cu", "Cu", "Cu", "Cu", "Cu", "Cu", "Cu", "Cu", "Cu", "Cu", "Cu", "Cu", "Cu", "Cu", "Cu", "Cu", "Cu", "Cu", "Cu", "Cu", "Cu", "Cu", "Cu", "Cu", "Cu", "Cu", "Cu", "Cu", "Y", "Y", "Y", "Y", "Y", "Y", "Cu", "Cu", "Cu", "Cu", "Cu", "Cu"], "cartesian_positions_angstrom": [[-4.592, 10.304, -16.248], [1.384, 8.188, -16.026], [-1.9, 6.213, -15.921], [0.664, 2.222, -15.925], [-7.885, 8.262, -15.912], [-5.31, 4.194, -15.701], [1.703, 4.267, -15.643], [-0.32, 0.168, -15.392], [-8.982, 6.261, -15.435], [-4.248, 6.252, -15.265], [-5.495, 8.28, -15.382], [-7.702, 4.239, -15.259], [0.407, 6.212, -15.202], [-1.731, 2.174, -15.165], [-0.92, 8.289, -15.167], [-2.919, 4.232, -15.18], [-6.865, 10.321, -15.39], [-6.41, 2.148, -15.059], [-6.57, 6.269, -14.687], [-0.501, 4.128, -14.638], [2.784, 6.078, -14.731], [-4.039, 2.347, -14.251], [-10.056, 4.398, -14.456], [-3.318, 8.088, -14.053], [-4.714, 10.252, -13.791], [0.064, 1.74, -13.523], [-1.468, 6.526, -13.515], [-7.821, 11.195, -13.244], [-8.242, 5.856, -13.074], [1.42, 8.079, -13.011], [-1.598, 9.096, -12.762], [-5.778, 4.164, -12.586], [1.915, 4.046, -12.709], [-6.087, 7.952, -12.449], [-1.848, 3.926, -12.241], [-3.614, 6.294, -12.136], [-3.856, 9.825, -11.642], [-8.043, 9.833, -11.38], [-9.804, 4.03, -11.537], [0.068, 6.046, -11.479], [-3.876, 2.142, -11.435], [0.242, 2.069, -11.206], [-6.692, 5.971, -10.139], [-2.035, 6.204, -10.091], [-6.134, 2.013, -10.097], [2.022, 6.01, -9.89], [-5.649, 9.717, -9.876], [-1.863, 1.98, -9.831], [-9.416, 6.177, -9.658], [-2.04, 4.117, -8.613], [-6.062, 4.016, -8.655], [-2.012, 8.086, -8.578], [-6.052, 7.818, -8.479], [-10.011, 3.9, -8.527], [2.01, 8.005, -8.48], [2.007, 4.096, -8.357], [-4.071, 4.035, -7.182], [-4.007, 7.969, -7.101], [-7.995, 3.946, -7.119], [-0.076, 4.041, -7.082], [-0.038, 8.044, -7.096], [-7.992, 12.014, -7.091], [-7.991, 8.053, -6.99], [-0.006, 2.01, -5.699], [-0.012, 6.04, -5.678], [-8.017, 5.975, -5.684], [-8.008, 10.054, -5.633], [-4.018, 2.038, -5.713], [-4.003, 5.984, -5.684], [-4.006, 9.985, -5.682], [-6.015, 10.024, -4.253], [-10.024, 6.015, -4.253], [-6.015, 2.005, -4.253], [-6.015, 6.015, -4.253], [2.005, 6.015, -4.253], [-2.005, 2.005, -4.253], [-2.005, 6.015, -4.253], [-10.024, 4.01, -2.835], [2.005, 4.01, -2.835], [-6.015, 4.01, -2.835], [-6.015, 8.019, -2.835], [2.005, 8.019, -2.835], [-2.005, 4.01, -2.835], [-2.005, 8.019, -2.835], [-4.01, 8.019, -1.418], [-8.019, 4.01, -1.418], [0.0, 8.019, -1.418], [-4.01, 4.01, -1.418], [-8.019, 8.019, -1.418], [0.0, 0.0, -1.418], [0.0, 4.01, -1.418], [-4.01, 10.024, 0.0], [-8.019, 6.015, 0.0], [-4.01, 2.005, 0.0], [-4.01, 6.015, 0.0], [-8.019, 10.024, 0.0], [0.0, 2.005, 0.0], [0.0, 6.015, 0.0], [-2.005, 6.015, 1.418], [-6.015, 2.005, 1.418], [2.005, 6.015, 1.418], [-2.005, 2.005, 1.418], [-6.015, 6.015, 1.418], [-6.015, 10.024, 1.418], [-10.024, 6.015, 1.418], [-2.005, 8.019, 2.835], [-6.015, 4.01, 2.835], [2.005, 8.019, 2.835], [-2.005, 4.01, 2.835], [-6.015, 8.019, 2.835], [-10.024, 4.01, 2.835], [2.005, 4.01, 2.835], [0.0, 4.01, 4.253], [0.0, 8.019, 4.253], [-8.019, 8.019, 4.253], [0.0, 0.0, 4.253], [-4.01, 4.01, 4.253], [-4.01, 8.019, 4.253], [-8.019, 4.01, 4.253], [-0.022, 6.007, 5.745], [-3.988, 1.994, 5.624], [-8.112, 10.013, 5.683], [-0.032, 2.017, 5.691], [-3.903, 6.015, 5.653], [-4.013, 10.016, 5.698], [-8.028, 6.032, 5.669], [-5.937, 6.085, 6.931], [-6.103, 9.989, 7.026], [-10.047, 6.07, 7.089], [-2.058, 2.045, 7.111], [-1.99, 6.016, 7.243], [1.953, 6.011, 7.208], [-1.932, 9.964, 7.05], [-7.704, 3.591, 9.475], [-10.032, 4.0, 8.404], [-5.912, 7.985, 8.442], [1.922, 8.085, 8.572], [-5.758, 4.072, 8.289], [-2.035, 8.077, 8.656], [-2.053, 3.96, 8.702], [1.898, 3.958, 8.691], [-4.049, 8.847, 9.948], [-7.928, 7.586, 9.725], [-0.034, 0.578, 9.759], [-0.158, 3.068, 9.973], [-0.044, 8.193, 10.134], [-4.104, 4.09, 10.122], [-9.69, 3.178, 11.244], [-7.737, 9.409, 11.332], [-8.04, 5.626, 11.385], [-4.658, 2.12, 11.695], [0.3, 1.274, 12.035], [2.973, 7.271, 11.62], [-4.135, 5.749, 11.995], [-3.654, 8.157, 12.158], [0.708, 6.669, 11.929], [1.857, 4.095, 12.174], [-0.953, 3.356, 12.579], [-6.265, 7.59, 12.857], [-3.338, 3.724, 13.208], [-6.328, 4.058, 13.227], [-2.573, 0.961, 13.461], [-1.644, 6.177, 13.4], [-9.434, 5.397, 13.438], [-2.007, 9.142, 13.52], [-4.54, 10.12, 13.681], [-7.286, 11.146, 14.019], [0.278, 2.019, 14.313], [-8.61, 8.356, 14.496], [1.915, 6.281, 14.99], [-3.879, 7.994, 14.785], [-1.229, 3.93, 15.036], [-7.503, 6.103, 15.047], [-4.62, 2.222, 15.068], [-8.44, 3.999, 15.501], [1.106, 4.083, 15.758], [-3.634, 4.207, 15.681], [-5.084, 6.148, 15.662], [-1.576, 8.129, 15.736], [-6.415, 8.104, 15.849], [-0.974, 0.184, 15.965], [-9.831, 5.879, 15.895], [-7.017, 2.034, 15.773], [-0.322, 5.977, 16.006], [-2.412, 2.198, 16.11], [-7.903, 10.119, 16.368], [0.679, 8.078, 16.394], [-6.046, 4.112, 16.318], [-2.702, 6.186, 16.375], [-5.424, 10.137, 16.46], [-0.068, 2.195, 16.707], [-8.738, 7.939, 16.839], [-4.734, 2.096, 17.96], [-10.719, 4.09, 18.078], [-4.055, 8.089, 17.892], [-1.405, 4.185, 18.063], [1.873, 6.13, 18.107], [-7.325, 5.972, 18.023], [-1.741, 1.107, 18.187], [-7.705, 3.07, 17.957], [-1.05, 7.164, 18.058], [-10.443, 7.064, 18.178], [-6.918, 8.989, 18.167], [-4.361, 5.096, 17.954], [0.606, 8.146, 19.653], [-5.333, 10.09, 19.576], [-2.735, 6.144, 19.568], [-0.065, 2.096, 19.669], [-8.699, 8.079, 19.532], [-6.014, 4.048, 19.536], [-3.681, 4.094, 20.273], [-9.744, 6.1, 20.363], [-7.035, 2.09, 20.264], [-0.382, 6.112, 20.334], [-1.05, 0.072, 20.368], [-6.366, 8.103, 20.358], [-2.366, 2.087, 20.418], [-8.397, 4.098, 20.257], [-1.696, 8.128, 20.29], [0.975, 4.094, 20.374], [-7.711, 10.102, 20.34], [-5.063, 6.077, 20.216], [-4.691, 2.107, 21.089], [-10.768, 4.121, 21.1], [-4.019, 8.068, 20.932], [-1.341, 4.094, 21.055], [1.953, 6.097, 21.067], [-7.409, 6.111, 20.985], [-6.109, 4.154, 22.5], [-0.091, 2.119, 22.787], [-5.335, 10.093, 22.499], [-2.656, 6.095, 22.586], [0.687, 8.07, 22.642], [-8.77, 8.092, 22.514], [-2.953, 3.139, 22.605], [-9.079, 5.112, 22.552], [-2.407, 9.093, 22.488], [0.288, 5.075, 22.632], [-8.427, 11.111, 22.599], [-5.652, 7.041, 22.468]]}, "structure_relaxed_in_r2scan": {"lattice_angstrom": [[4.01, 8.019, 0.0], [-12.029, 4.01, 0.0], [3.912, -0.146, 40.065]], "species": ["Cu", "Cu", "Cu", "Cu", "Cu", "Cu", "Cu", "Cu", "Cu", "Cu", "Cu", "Cu", "Cu", "Cu", "Cu", "Cu", "Cu", "Cu", "Cu", "Cu", "Cu", "Cu", "Cu", "Cu", "As", "Cu", "Cu", "Cu", "As", "Y", "Cu", "Y", "Y", "Y", "Y", "As", "Cu", "As", "Y", "As", "As", "As", "Ga", "Ga", "Ga", "Ga", "Ga", "Ga", "Ga", "As", "As", "As", "As", "As", "As", "As", "Ga", "Ga", "Ga", "Ga", "Ga", "Ga", "Ga", "As", "As", "As", "As", "As", "As", "As", "Ga", "Ga", "Ga", "Ga", "Ga", "Ga", "Ga", "As", "As", "As", "As", "As", "As", "As", "Ga", "Ga", "Ga", "Ga", "Ga", "Ga", "Ga", "As", "As", "As", "As", "As", "As", "As", "Ga", "Ga", "Ga", "Ga", "Ga", "Ga", "Ga", "As", "As", "As", "As", "As", "As", "As", "Ga", "Ga", "Ga", "Ga", "Ga", "Ga", "Ga", "As", "As", "As", "As", "As", "As", "As", "Ga", "Ga", "Ga", "Ga", "Ga", "Ga", "Ga", "Ga", "As", "As", "As", "As", "As", "As", "As", "Ga", "Ga", "Ga", "Ga", "Ga", "Ga", "Y", "As", "As", "As", "Cu", "Cu", "As", "Cu", "As", "Y", "As", "Y", "Cu", "Y", "Y", "Y", "Cu", "Cu", "As", "Y", "Cu", "As", "Cu", "Cu", "Cu", "Cu", "Cu", "Cu", "Cu", "Cu", "Cu", "Cu", "Cu", "Cu", "Cu", "Cu", "Cu", "Cu", "Cu", "Cu", "Cu", "Cu", "Cu", "Cu", "Cu", "Y", "Y", "Y", "Y", "Y", "Y", "Cu", "Cu", "Cu", "Cu", "Cu", "Cu", "Cu", "Cu", "Cu", "Cu", "Cu", "Cu", "Cu", "Cu", "Cu", "Cu", "Cu", "Cu", "Cu", "Cu", "Cu", "Cu", "Cu", "Cu", "Cu", "Cu", "Cu", "Cu", "Cu", "Cu", "Y", "Y", "Y", "Y", "Y", "Y", "Cu", "Cu", "Cu", "Cu", "Cu", "Cu"], "cartesian_positions_angstrom": [[-4.596, 10.298, -16.252], [1.37, 8.211, -16.057], [-1.939, 6.257, -15.964], [0.661, 2.205, -15.932], [-7.892, 8.26, -15.915], [-5.32, 4.192, -15.698], [1.7, 4.245, -15.617], [-0.344, 0.167, -15.371], [-8.978, 6.249, -15.406], [-4.286, 6.267, -15.3], [-5.504, 8.29, -15.352], [-7.712, 4.233, -15.281], [0.393, 6.206, -15.279], [-1.746, 2.178, -15.14], [-0.917, 8.292, -15.152], [-2.919, 4.261, -15.201], [-6.88, 10.327, -15.384], [-6.422, 2.141, -15.042], [-6.611, 6.275, -14.679], [-0.499, 4.131, -14.629], [2.756, 6.075, -14.733], [-4.054, 2.376, -14.275], [-10.073, 4.41, -14.436], [-3.3, 8.058, -14.061], [-4.715, 10.264, -13.787], [0.071, 1.76, -13.513], [-1.449, 6.481, -13.543], [-7.849, 11.174, -13.24], [-8.178, 5.845, -12.967], [1.373, 8.086, -13.078], [-1.59, 9.1, -12.776], [-5.769, 4.17, -12.603], [1.945, 4.041, -12.712], [-6.073, 7.951, -12.427], [-1.88, 3.886, -12.285], [-3.585, 6.284, -12.15], [-3.829, 9.826, -11.615], [-8.03, 9.816, -11.356], [-9.845, 4.023, -11.544], [0.057, 6.028, -11.489], [-3.879, 2.114, -11.387], [0.273, 2.106, -11.184], [-6.715, 5.972, -10.098], [-2.038, 6.189, -10.089], [-6.097, 2.023, -10.061], [2.017, 6.002, -9.901], [-5.646, 9.727, -9.846], [-1.852, 1.998, -9.823], [-9.364, 6.17, -9.641], [-2.031, 4.118, -8.586], [-6.052, 4.026, -8.61], [-2.012, 8.078, -8.562], [-6.039, 7.822, -8.452], [-9.998, 3.903, -8.516], [2.018, 8.006, -8.489], [2.012, 4.096, -8.353], [-4.056, 4.035, -7.17], [-4.002, 7.966, -7.092], [-7.987, 3.945, -7.102], [-0.066, 4.043, -7.078], [-0.028, 8.041, -7.102], [-7.988, 12.016, -7.097], [-7.989, 8.063, -6.993], [-0.006, 2.01, -5.689], [-0.009, 6.041, -5.667], [-8.02, 5.983, -5.675], [-8.01, 10.061, -5.624], [-4.014, 2.035, -5.703], [-3.999, 5.985, -5.667], [-4.007, 9.982, -5.668], [-6.015, 10.024, -4.253], [-10.024, 6.015, -4.253], [-6.015, 2.005, -4.253], [-6.015, 6.015, -4.253], [2.005, 6.015, -4.253], [-2.005, 2.005, -4.253], [-2.005, 6.015, -4.253], [-10.024, 4.01, -2.835], [2.005, 4.01, -2.835], [-6.015, 4.01, -2.835], [-6.015, 8.019, -2.835], [2.005, 8.019, -2.835], [-2.005, 4.01, -2.835], [-2.005, 8.019, -2.835], [-4.01, 8.019, -1.418], [-8.019, 4.01, -1.418], [0.0, 8.019, -1.418], [-4.01, 4.01, -1.418], [-8.019, 8.019, -1.418], [0.0, 0.0, -1.418], [0.0, 4.01, -1.418], [-4.01, 10.024, 0.0], [-8.019, 6.015, 0.0], [-4.01, 2.005, 0.0], [-4.01, 6.015, 0.0], [-8.019, 10.024, 0.0], [0.0, 2.005, 0.0], [0.0, 6.015, 0.0], [-2.005, 6.015, 1.418], [-6.015, 2.005, 1.418], [2.005, 6.015, 1.418], [-2.005, 2.005, 1.418], [-6.015, 6.015, 1.418], [-6.015, 10.024, 1.418], [-10.024, 6.015, 1.418], [-2.005, 8.019, 2.835], [-6.015, 4.01, 2.835], [2.005, 8.019, 2.835], [-2.005, 4.01, 2.835], [-6.015, 8.019, 2.835], [-10.024, 4.01, 2.835], [2.005, 4.01, 2.835], [0.0, 4.01, 4.253], [0.0, 8.019, 4.253], [-8.019, 8.019, 4.253], [0.0, 0.0, 4.253], [-4.01, 4.01, 4.253], [-4.01, 8.019, 4.253], [-8.019, 4.01, 4.253], [-0.014, 6.008, 5.733], [-3.989, 1.997, 5.615], [-8.108, 10.02, 5.675], [-0.029, 2.021, 5.681], [-3.9, 6.018, 5.639], [-4.013, 10.02, 5.693], [-8.028, 6.031, 5.66], [-5.934, 6.088, 6.927], [-6.107, 9.994, 7.035], [-10.048, 6.07, 7.09], [-2.058, 2.044, 7.104], [-1.983, 6.028, 7.234], [1.963, 6.011, 7.216], [-1.931, 9.962, 7.049], [-7.694, 3.596, 9.469], [-10.042, 4.012, 8.401], [-5.906, 7.987, 8.428], [1.91, 8.088, 8.562], [-5.749, 4.076, 8.264], [-2.047, 8.081, 8.642], [-2.059, 3.974, 8.67], [1.92, 3.962, 8.684], [-4.052, 8.83, 9.964], [-7.912, 7.563, 9.74], [-0.03, 0.614, 9.746], [-0.169, 3.103, 9.974], [-0.06, 8.21, 10.133], [-4.104, 4.132, 10.118], [-9.663, 3.153, 11.248], [-7.73, 9.403, 11.331], [-7.988, 5.593, 11.345], [-4.663, 2.164, 11.665], [0.336, 1.251, 12.046], [2.967, 7.268, 11.535], [-4.108, 5.726, 12.024], [-3.673, 8.112, 12.169], [0.692, 6.669, 11.878], [1.844, 4.122, 12.162], [-0.961, 3.329, 12.559], [-6.28, 7.57, 12.839], [-3.313, 3.691, 13.241], [-6.281, 4.059, 13.278], [-2.605, 0.93, 13.44], [-1.624, 6.168, 13.421], [-9.412, 5.416, 13.411], [-1.999, 9.123, 13.507], [-4.507, 10.142, 13.668], [-7.247, 11.171, 14.042], [0.29, 2.044, 14.303], [-8.615, 8.37, 14.5], [1.905, 6.269, 15.02], [-3.899, 7.989, 14.766], [-1.243, 3.918, 15.025], [-7.517, 6.109, 15.066], [-4.625, 2.222, 15.074], [-8.43, 3.997, 15.531], [1.101, 4.076, 15.775], [-3.634, 4.222, 15.678], [-5.115, 6.174, 15.719], [-1.597, 8.132, 15.73], [-6.43, 8.134, 15.831], [-0.995, 0.188, 15.919], [-9.84, 5.866, 15.888], [-7.021, 2.03, 15.787], [-0.334, 5.965, 16.004], [-2.426, 2.186, 16.092], [-7.91, 10.126, 16.363], [0.665, 8.066, 16.41], [-6.034, 4.104, 16.349], [-2.71, 6.196, 16.404], [-5.418, 10.134, 16.507], [-0.081, 2.18, 16.701], [-8.74, 7.928, 16.836], [-4.739, 2.083, 17.984], [-10.735, 4.084, 18.089], [-4.062, 8.075, 17.938], [-1.409, 4.173, 18.053], [1.877, 6.123, 18.132], [-7.339, 5.965, 18.06], [-1.752, 1.096, 18.161], [-7.696, 3.061, 17.972], [-1.052, 7.156, 18.054], [-10.442, 7.037, 18.155], [-6.931, 8.989, 18.16], [-4.364, 5.089, 17.958], [0.604, 8.134, 19.624], [-5.341, 10.096, 19.564], [-2.732, 6.133, 19.55], [-0.072, 2.094, 19.644], [-8.702, 8.075, 19.531], [-6.02, 4.045, 19.532], [-3.681, 4.088, 20.267], [-9.745, 6.098, 20.354], [-7.043, 2.086, 20.275], [-0.385, 6.106, 20.316], [-1.058, 0.069, 20.353], [-6.363, 8.095, 20.338], [-2.371, 2.086, 20.382], [-8.394, 4.091, 20.284], [-1.699, 8.125, 20.292], [0.976, 4.09, 20.34], [-7.714, 10.096, 20.328], [-5.061, 6.074, 20.212], [-4.694, 2.109, 21.086], [-10.766, 4.113, 21.094], [-4.018, 8.063, 20.948], [-1.342, 4.083, 21.038], [1.955, 6.08, 21.085], [-7.398, 6.103, 21.004], [-6.113, 4.12, 22.479], [-0.075, 2.129, 22.747], [-5.364, 10.072, 22.492], [-2.662, 6.081, 22.55], [0.675, 8.086, 22.568], [-8.767, 8.078, 22.525], [-2.935, 3.119, 22.594], [-9.083, 5.106, 22.544], [-2.407, 9.083, 22.491], [0.269, 5.069, 22.606], [-8.424, 11.115, 22.57], [-5.651, 7.034, 22.468]]}}], "notes_on_the_results": {"notes": ["in cells 1 and 2 the two interfaces together are rich in the semiconductor's anions, as the search could choose among a face's endings and add atoms; a real contact with fewer to draw on could have another barrier", "in all of its cells the two crystals have mixed, so the interface isn't abrupt: the barrier there is that of the mixed layer found, and not of the contact's own crystal and face, and the interface energy includes the heat of that reaction, as far as this thin cell and short search let it go", "the search could add or remove atoms at the chemical potentials given, as if from a reservoir, and the interface energy includes what that gained; had the two crystals been their only source, with pure elements left over, the same cells would give 0.70 J/m², or less if those elements reacted in turn", "the calculated gap is 0.2 to 0.4 eV narrower than the measured one"]}, "run_times": ["structure search with the learned potential PET-MAD, 2 runs (156 to 240 atoms): 1,027 to 1,270 s each on 16 vCPUs (AMD EPYC).", "r²SCAN relaxation in our DFT code (156 atoms): 206 s on 16 vCPUs (AMD EPYC).", "r²SCAN single point in our DFT code (156 atoms): 494 s on 60 vCPUs (AMD EPYC).", "r²SCAN relaxation in our DFT code (240 atoms): 460 s on 60 vCPUs (AMD EPYC).", "r²SCAN single point in our DFT code (240 atoms): 302 s on 60 vCPUs (Intel Xeon)."]}